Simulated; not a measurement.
{"formula": "Ba2Fe2Ge2N", "space_group": "C2/m", "property": "magnetic moments under pressure", "method": {"name": "r²SCAN, from cells of slightly less and more volume with the shape and atoms relaxed, at 0 K", "program": "dft", "known_error": "In our tests of r²SCAN on three strongly magnetic metals, the net moment's fall with pressure was within 12% of the measured one in two of them, but three times too small in YFe₂, and in 29 crystals whose d ln m/d ln V was 1 or more, another meta-GGA found no magnetic order in half, and typically differed by a factor of two in the rest."}, "notes": ["The remaining notes are on the crystal's structure and ground state.", "r²SCAN can give a metal moments that are too large, or that the real one lacks, and can choose the wrong order."], "structure": {"cell": {"a": 11.762, "b": 4.239, "c": 7.626, "beta": 124.5}, "sites": [["Ba", "4i", 0.4481, 0, 0.6988], ["Fe", "4i", 0.1741, 0, 0.0688], ["Ge", "4i", 0.202, 0, 0.7776], ["N", "2a", 0, 0, 0]], "relaxed_in": "r²SCAN", "starting_structure": "a guess, made by putting other elements into a structure that a learned potential had relaxed, and scaling its cell"}, "values": {"log_moment_slope_with_log_volume": 0.57, "hydrostatic_bulk_modulus_GPa": 47.3}, "ground_state": {"method": "r²SCAN", "program": "dft", "energy_above_hull_meV_per_atom": 7, "magnetic_order": "antiferromagnetic"}, "notes_on_the_results": {"notes": ["With 2% less and more volume (steps of 0.02 in ln V), and the shape and atoms relaxed, in the same magnetic order, the pressure changes by +1.00 and −0.89 GPa, which is a bulk modulus of 47.3 GPa. Each 1% of volume changes a by 0.26%, b by 0.24% and c by 0.37%, and the angles too.", "The integral of the spin density's size, which is 0.92 μB per atom, changes by −1.18% when squeezed and by +1.10% when stretched, so d ln m/d ln V is 0.57."]}, "run_times": {"this_property": ["r²SCAN relaxation in a fixed cell, 9 runs (14 atoms, 400 k-points, spin-polarised): from 30 s (2 steps) to 2.6 min (4 steps) on 16 vCPUs, summing to 11 min."]}}